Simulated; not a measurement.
{"formula": "CaCuAu", "space_group": "P-6m2", "property": "electric field gradients and quadrupole couplings", "method": {"name": "r²SCAN", "program": "dft", "known_error": "These runs use's own PAW data, which differ from the ground state's."}, "notes": ["The gradients are for atoms at rest. Vzz is the tensor's principal value of largest size. A coupling is the size of eQVzz/h, for the isotope's tabulated quadrupole moment Q (Stone, IAEA, INDC(NDS)-0833, 2021).", "Spin–orbit coupling is left out, which can move the gradients at and beside Au. In our tests it moved some heavy elements' by next to nothing, and Bi's in Bi₂Se₃ by over half."], "caution": "Some of these results are doubtful; see the notes after them.", "values": {"sites": {"Ca": {"Vzz_1e21_V_per_m2": -1.02, "asymmetry": 0.0, "isotope": "43Ca", "quadrupole_coupling_size_MHz": 1.0, "highest_NQR_line_MHz": 0.215}, "Cu": {"Vzz_1e21_V_per_m2": 5.0, "asymmetry": 0.0, "isotope": "63Cu", "quadrupole_coupling_size_MHz": 26.6, "highest_NQR_line_MHz": 13.3}, "Au": {"Vzz_1e21_V_per_m2": 23.4, "asymmetry": 0.0, "Vzz_axis": "along c", "isotope": "197Au", "quadrupole_coupling_size_MHz": 309, "highest_NQR_line_MHz": 154}}}, "structure": {"cell": {"a": 4.395, "c": 3.763}, "sites": [["Ca", "1a", 0, 0, 0], ["Cu", "1d", "1/3", "2/3", 0.5], ["Au", "1f", "2/3", "1/3", 0.5]], "relaxed_in": "r²SCAN", "starting_structure": "a calculated one from the Alexandria database"}, "ground_state": {"method": "r²SCAN", "program": "dft", "energy_above_hull_meV_per_atom": 83, "magnetic_order": "none"}, "notes_on_the_results": {"notes": ["By Löwdin's projections in the DFT code, Au's d orbitals hold 9.73 electrons, and dxy + dx²−y² − (dxz + dyz)/2 − dz² is −0.03, with z along the axis of Vzz. These counts move charge from anions to cations, so they compare only between sites with like neighbours, and to about 0.03 electron. A positive imbalance makes Vzz more positive, but uneven p orbitals, which aren't counted, often outweigh it.", "The gradient at Au is less sure than the known error says. Those of linear gold(I) were 11 to 38% too small, and those of square-planar gold(III) up to 1.9 mm/s off, most of all where the measured one is near zero.", "At Ca and Cu, a coarser mesh of k-points may change the gradient by up to a quarter, or by 0.04 × 10²¹ V/m² where it is small."]}, "run_times": {"this_property": ["r²SCAN single point with electric field gradients (3 atoms, 20,280 k-points): 2.1 min on 4 vCPUs (Intel Xeon).", "r²SCAN single point with electric field gradients on a coarser k-mesh as a check (3 atoms, 7,942 k-points): 76 s on 4 vCPUs (Intel Xeon).", "r²SCAN single point (3 atoms, 4,050 k-points): 21 s on 4 vCPUs (Intel Xeon).", "Together these used 15 vCPU-minutes."]}}